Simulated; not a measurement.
{"formula": "ScAl7N8", "space_group": "Cm", "property": "a dopant's or impurity's charge states, levels and formation energy", "of": {"defect": "Sb on Sc's site"}, "series": ["Guests on Sc's site in ScAl7N8 (Cm)", "Sb on Sc's site in different crystals"], "results": {"r²SCAN": {"method": {"name": "r²SCAN supercell at one k-point, searched from several starting structures in PBEsol, corrected for its size, and set against HSE06's band edges, with the energies of the states that are stable or nearly so from a larger supercell of 128 atoms", "program": "VASP 6.6.1 for the supercells and the alignment of the band edges, and our DFT code for the host's permittivities, gap in HSE06 and competing phases, with our own scripts for the search, the relaxations and the size correction", "known_error": "As it's run here, against 16 measured levels of s and p elements on a site (12 in Si or Ge), this method was 0.09 eV off on average, or 7% of the gap (34% at worst), where guessing mid-gap is 31% off. That passed our mark. It gave no value for 2 more. The tests of the method as it's run here weren't blind: the calculation, and our rules for which values count, were refined after results on those cases had been seen, though nothing was fitted to them. Formation energies were checked only for 8 interstitial 3d metals in Si, and were 0.43 eV (16%) from measured ones on average, and mostly too low.", "formation_energies": "They are VASP's, all raised by 0.06 eV, which is our DFT code's difference from it on single points at a charge of +2, each with its own elements. That is because VASP's PAW files here are lighter."}, "values": {"host_band_gap_in_HSE06_eV": 5.35, "stable_charges": [2, 1, 0, -1, -2], "transition_levels": [{"charges": "+2/+1", "above_valence_band_eV": 3.42, "below_conduction_band_eV": 1.92}, {"charges": "+1/0", "above_valence_band_eV": 3.56, "below_conduction_band_eV": 1.78}, {"charges": "0/-1", "above_valence_band_eV": 4.87, "below_conduction_band_eV": 0.48}, {"charges": "-1/-2", "above_valence_band_eV": 5.16, "below_conduction_band_eV": 0.18}], "formation_energy_with_fermi_level_at_valence_band_top_eV": {"+2": -3.08, "+1": 0.34, "0": 3.9, "-1": 8.77, "-2": 13.93, "-3": 19.66, "-4": 25.52}, "formation_energy_with_fermi_level_in_mid_gap_eV": 2.26, "growth_for_these_energies": {"favours_the_defect": "most", "chemical_potentials_from_elements_at_0_K_eV": {"Sb": 0.0, "Sc": -3.33}, "in_equilibrium_with": ["the phases into which the crystal would decompose, in its place", "N₂ gas at 1000 K and 1 bar", "elemental Sb", "solid ScN from the Materials Project"]}, "unpaired_electrons": {"+2": 0, "+1": 1, "0": 0, "-1": 1, "-2": null}, "capture_of_a_carrier": {"charge_before": 1, "captures": "hole", "zero_phonon_line_eV": 3.42, "relaxation_energy_eV": 1.03, "mean_phonon_energy_meV": 74, "huang_rhys_factor": 13.9, "classical_barrier_to_nonradiative_capture_eV": 1.4, "emission_peak_if_radiative_eV": 2.4, "emission_width_at_300_K_eV": 0.69}}, "bader_charges": {"method": "Bader's partition of r²SCAN's density in our DFT code, on VASP's structures and spins, in units of e. They are usually much smaller than formal charges.", "by_the_cell's_charge": {"+2": {"guest": 2.43, "atom_that_it_replaces": 1.87, "nearest_neighbours": [{"element": "N", "count": 4, "mean_charge": -2.11, "in_the_perfect_crystal": -2.34}]}, "+1": {"guest": 1.89, "atom_that_it_replaces": 1.87, "nearest_neighbours": [{"element": "N", "count": 4, "mean_charge": -2.16, "in_the_perfect_crystal": -2.34}]}, "0": {"atom_that_it_replaces": 1.87, "nearest_neighbours": [{"element": "N", "count": 3, "mean_charge": -2.2, "in_the_perfect_crystal": -2.34}]}, "−1": {"guest": 0.96, "atom_that_it_replaces": 1.87, "nearest_neighbours": [{"element": "N", "count": 3, "mean_charge": -2.25, "in_the_perfect_crystal": -2.34}]}, "−2": {"guest": 0.36, "atom_that_it_replaces": 1.87, "nearest_neighbours": [{"element": "N", "count": 3, "mean_charge": -2.32, "in_the_perfect_crystal": -2.34}]}}}, "second_code": {"method": "Our DFT code repeated the stable states in r²SCAN as single points on VASP's structures and spins, with its own PAW files and its own energies of the elements. It then searched each for a lower electronic state, with the spin free and the atoms held. The structures, the band edges, any change in a larger supercell and any hydrogen-like estimate are taken from the first calculation, so those aren't checked.", "levels_above_valence_band": {"(+2/+1)": {"VASP_eV": 3.42, "dft_eV": 3.48, "difference_as_percent_of_the_gap": 1.0}, "(+1/0)": {"VASP_eV": 3.56, "dft_eV": 3.54, "difference_as_percent_of_the_gap": -0.4}, "(0/−1)": {"VASP_eV": 4.87, "dft_eV": 4.88, "difference_as_percent_of_the_gap": 0.2}, "(−1/−2)": {"VASP_eV": 5.16, "dft_eV": 5.13, "difference_as_percent_of_the_gap": -0.5}}, "formation_energy_from_the_elements_in_mid_gap": {"VASP_eV": 5.53, "dft_eV": 5.59, "difference_as_percent": 1.2}, "search_by_charge": {"+2": "It found no state more than 0.05 eV lower.", "+1": "It found no state more than 0.05 eV lower.", "0": "It found no state more than 0.05 eV lower.", "−1": "It found no state more than 0.05 eV lower.", "−2": "It found no state more than 0.05 eV lower."}}, "g0w0": {"method": "Our DFT code ran G₀W₀ from r²SCAN, without spin–orbit coupling, on the host's own cell, with a k-mesh of 3×3×3, and on the defect's closed shells, with the supercell's 64 sites and one k-point. A closed shell's quasiparticle gives the level with the atoms held, and our own code corrects that for the cell's size, taking its charge as a point. VASP's energy of the relaxation that follows is added where an electron leaves, and subtracted where one arrives. A level that takes several electrons at once is the mean of its steps. These levels weren't converged in the cell's size or checked against measurements, and a d or f level can depend strongly on the functional from which G₀W₀ starts.", "host's_gap_eV": 5.98, "levels": {"(+2/+1)": {"r²SCAN's_level_as_percent_of_HSE06's_gap": 64, "G₀W₀'s_level_above_its_valence_band_eV": 3.71, "as_percent_of_its_gap": 62, "steps": [{"from_charge": 2, "to_charge": 1, "G₀W₀'s_level_with_the_atoms_held_eV": 4.71, "r²SCAN's_relaxation_energy_eV": 0.99}]}, "(+1/0)": {"r²SCAN's_level_as_percent_of_HSE06's_gap": 67, "G₀W₀'s_level_above_its_valence_band_eV": 3.61, "as_percent_of_its_gap": 60, "steps": [{"from_charge": 0, "to_charge": 1, "G₀W₀'s_level_with_the_atoms_held_eV": 2.18, "r²SCAN's_relaxation_energy_eV": 1.3, "change_in_a_larger_supercell_eV": 0.14}]}, "(0/−1)": {"r²SCAN's_level_as_percent_of_HSE06's_gap": 91, "G₀W₀'s_level_above_its_valence_band_eV": 5.16, "as_percent_of_its_gap": 86, "steps": [{"from_charge": 0, "to_charge": -1, "G₀W₀'s_level_with_the_atoms_held_eV": 6.1, "r²SCAN's_relaxation_energy_eV": 0.93}]}, "(−1/−2)": {"r²SCAN's_level_as_percent_of_HSE06's_gap": 97, "G₀W₀'s_level_above_its_valence_band_eV": 5.35, "as_percent_of_its_gap": 90, "steps": [{"from_charge": -2, "to_charge": -1, "G₀W₀'s_level_with_the_atoms_held_eV": 4.42, "r²SCAN's_relaxation_energy_eV": 0.86, "change_in_a_larger_supercell_eV": 0.08}]}}}}, "HSE06": {"method": {"name": "HSE06 supercell at one k-point, with the atoms relaxed from where r²SCAN left them after a search in PBEsol, and corrected for its size, with r²SCAN's changes of energy in a larger supercell of 128 atoms", "program": "Our DFT code, after the semilocal runs in VASP 6.6.1, with our own scripts for the search, the relaxations and the size correction", "known_error": "As it's run here, against 18 measured levels of s and p elements on a site (13 in Si or Ge), this method was 0.08 eV off on average, or 9% of the gap (36% at worst), and mostly too high, where guessing mid-gap is 32% off. That passed our mark. The tests of the method as it's run here weren't blind: the calculation, and our rules for which values count, were refined after results on those cases had been seen, though nothing was fitted to them."}, "values": {"host_band_gap_eV": 5.35, "stable_charges": [2, 0, -1, -2], "further_charges_may_be_stable": true, "transition_levels": [{"charges": "+2/0", "above_valence_band_eV": 3.47, "below_conduction_band_eV": 1.88}, {"charges": "0/-1", "above_valence_band_eV": 4.85, "below_conduction_band_eV": 0.5}, {"charges": "-1/-2", "above_valence_band_eV": 5.02, "below_conduction_band_eV": 0.33}]}}, "DD-RSH-CAM": {"method": {"name": "DD-RSH-CAM supercell at one k-point, with the atoms relaxed from where r²SCAN left them after a search in PBEsol, and corrected for its size, with r²SCAN's changes of energy in a larger supercell of 128 atoms", "program": "Our DFT code, after the semilocal runs in VASP 6.6.1, with our own scripts for the search, the relaxations and the size correction", "known_error": "As it's run here, against 16 measured levels of s and p elements on a site (13 in Si or Ge), this method was 0.10 eV off on average, or 10% of the gap (42% at worst), and mostly too high, where guessing mid-gap is 31% off. That passed our mark. It gave no value for 2 more. The tests of the method as it's run here weren't blind: the calculation, and our rules for which values count, were refined after results on those cases had been seen, though nothing was fitted to them."}, "values": {"host_band_gap_eV": 6.0, "stable_charges": [2, 0, -1, -2], "further_charges_may_be_stable": true, "transition_levels": [{"charges": "+2/0", "above_valence_band_eV": 4.07, "below_conduction_band_eV": 1.94}, {"charges": "0/-1", "above_valence_band_eV": 5.4, "below_conduction_band_eV": 0.6}, {"charges": "-1/-2", "above_valence_band_eV": 5.58, "below_conduction_band_eV": 0.42}]}}}, "formation_energy_from_the_elements_in_mid_gap": {"about": "The guest comes from its element at 0 K, and any atom that it replaces returns to its own, so no compound limits their chemical potentials. The Fermi level is in the middle of HSE06's gap, and each method has its own lowest charge there. The elements have r²SCAN's structures and magnetic orders in each method, but for weak moments and moves worth under 0.05 eV, and any change that r²SCAN found in a larger supercell is added in each. Unless it's noted otherwise, the r²SCAN and rev-vdW-DF2 values are VASP's, shifted by our DFT code's difference from it on single points in r²SCAN. The HSE06 value comes from the same code and supercells as its levels, with no dispersion forces. The rev-vdW-DF2 value comes from single points in VASP on r²SCAN's structures and spins, at each charge within 0.5 eV of the lowest in r²SCAN. HSE06's and rev-vdW-DF2's formation energies haven't been checked against measurements. HSE06's value rests on elemental Sc, and a hybrid is poorly suited to a metal with partly filled d bands.", "r²SCAN": {"program": "VASP, shifted towards our DFT code", "charge": 2, "energy_eV": 5.59}, "HSE06": {"program": "our DFT code", "charge": 2, "energy_eV": 5.67, "by_charge_with_fermi_level_at_valence_band_top_eV": {"+2": 0.32, "0": 7.25, "−1": 12.1, "−2": 17.12}}, "rev-vdW-DF2": {"program": "VASP, shifted towards our DFT code", "charge": 2, "energy_eV": 5.7}, "agreement": {"on_the_sign": "they agree", "spread_eV": 0.11, "spread_as_percent_of_the_mean_size": 2}}, "explaining_quantities": {"about": "These are for the first supercell, and the charges that came out stable, except those whose energy is only an estimate. Each functional relaxes from the last one's structure, and stops once it's predicted to gain under 8 meV more (16 in r²SCAN, after its first step), so distances may be a few hundredths of an Å off its own minimum, or still the last one's. One k-point can split bonds that should be equal, by as much as 6% for a soft centre in a narrow gap, and so a splitting of that size doesn't show a real distortion. A guest's move off its site may be false too. Orbitals are Kohn–Sham ones at the supercell's one k-point, which misses the band edges, and count from that functional's own valence-band top with no correction for the cell's charge, so they aren't transition levels. The nearest atoms needn't all be bonded.", "host_band_edges_on_r²SCAN's_structure_with_the_mean_potentials_aligned": {"r²SCAN": {"valence_band_top_eV": 0.0, "conduction_band_bottom_eV": 4.67}, "HSE06": {"valence_band_top_eV": -0.62, "conduction_band_bottom_eV": 4.72}}, "host_static_permittivity_in_r²SCAN_principal_values": [8.4, 8.5, 10.1], "r²SCAN": {"moments_and_shares": "within VASP's atomic spheres", "nearest_atoms_of_the_replaced_atom_Å": {"N": [2.03, 2.03, 2.04, 2.07]}, "by_charge": {"+2": {"nearest_atoms_Å": {"N": [1.96, 1.96, 1.96, 1.99]}, "guest_off_its_site_Å": 0.03, "largest_move_of_a_host_atom_Å": 0.08, "the_cell's_moment_μB": 0, "highest_filled_orbital": {"eV": -0.12, "percent_on_the_guest": 0}, "lowest_empty_orbital": {"eV": 4.0, "percent_on_the_guest": 25}}, "+1": {"nearest_atoms_Å": {"N": [2.04, 2.06, 2.08, 2.13]}, "guest_off_its_site_Å": 0.14, "largest_move_of_a_host_atom_Å": 0.14, "the_cell's_moment_μB": 1, "moment_on_the_guest_μB": 0.15, "highest_filled_orbital": {"eV": 2.85}, "lowest_empty_orbital": {"eV": 3.88}}, "0": {"nearest_atoms_Å": {"N": [2.05, 2.05, 2.06, 2.68]}, "guest_off_its_site_Å": 0.1, "largest_move_of_a_host_atom_Å": 0.7, "the_cell's_moment_μB": 0, "highest_filled_orbital": {"eV": 2.11, "percent_on_the_guest": 25}, "lowest_empty_orbital": {"eV": 4.74, "percent_on_the_guest": 32}}, "-1": {"nearest_atoms_Å": {"N": [2.08, 2.11, 2.26, 2.6]}, "guest_off_its_site_Å": 0.26, "largest_move_of_a_host_atom_Å": 0.73, "the_cell's_moment_μB": 1, "moment_on_the_guest_μB": 0.16, "highest_filled_orbital": {"eV": 3.54, "percent_on_the_guest": 34}, "lowest_empty_orbital": {"eV": 4.58, "percent_on_the_guest": 33}}, "-2": {"is_settled": false, "nearest_atoms_Å": {"N": [2.12, 2.12, 2.51, 2.64]}, "guest_off_its_site_Å": 0.44, "largest_move_of_a_host_atom_Å": 0.76, "the_cell's_moment_μB": 0, "highest_filled_orbital": {"eV": 3.35, "percent_on_the_guest": 36}, "lowest_empty_orbital": {"eV": 4.61}}}}, "HSE06": {"moments_and_shares": "Hirshfeld's and Voronoi's, in our DFT code", "nearest_atoms_of_the_replaced_atom_Å": {"N": [2.02, 2.02, 2.03, 2.07]}, "by_charge": {"+2": {"nearest_atoms_Å": {"N": [1.96, 1.97, 1.97, 1.99]}, "guest_off_its_site_Å": 0.04, "largest_move_of_a_host_atom_Å": 0.07, "the_cell's_moment_μB": 0, "highest_filled_orbital": {"eV": -0.15, "percent_on_the_guest": 0}, "lowest_empty_orbital": {"eV": 4.93, "percent_on_the_guest": 22}}, "0": {"nearest_atoms_Å": {"N": [2.05, 2.05, 2.05, 2.71]}, "guest_off_its_site_Å": 0.1, "largest_move_of_a_host_atom_Å": 0.74, "the_cell's_moment_μB": 0, "highest_filled_orbital": {"eV": 2.12, "percent_on_the_guest": 24}, "lowest_empty_orbital": {"eV": 5.45, "percent_on_the_guest": 25}}, "-1": {"nearest_atoms_Å": {"N": [2.08, 2.1, 2.25, 2.63]}, "guest_off_its_site_Å": 0.26, "largest_move_of_a_host_atom_Å": 0.77, "the_cell's_moment_μB": 1, "moment_on_the_guest_μB": 0.32, "highest_filled_orbital": {"eV": 3.85, "percent_on_the_guest": 30}, "lowest_empty_orbital": {"eV": 5.28}}, "-2": {"nearest_atoms_Å": {"N": [2.12, 2.12, 2.54, 2.65]}, "guest_off_its_site_Å": 0.43, "largest_move_of_a_host_atom_Å": 0.79, "the_cell's_moment_μB": 0, "highest_filled_orbital": {"eV": 3.52, "percent_on_the_guest": 31}, "lowest_empty_orbital": {"eV": 5.35, "percent_on_the_guest": 23}}}}, "DD-RSH-CAM": {"moments_and_shares": "Hirshfeld's and Voronoi's, in our DFT code", "nearest_atoms_of_the_replaced_atom_Å": {"N": [2.02, 2.02, 2.03, 2.07]}, "by_charge": {"+2": {"nearest_atoms_Å": {"N": [1.96, 1.96, 1.96, 1.98]}, "guest_off_its_site_Å": 0.03, "largest_move_of_a_host_atom_Å": 0.08, "the_cell's_moment_μB": 0, "highest_filled_orbital": {"eV": -0.17, "percent_on_the_guest": 0}, "lowest_empty_orbital": {"eV": 5.91, "percent_on_the_guest": 21}}, "0": {"nearest_atoms_Å": {"N": [2.04, 2.04, 2.04, 2.74]}, "guest_off_its_site_Å": 0.08, "largest_move_of_a_host_atom_Å": 0.75, "the_cell's_moment_μB": 0, "highest_filled_orbital": {"eV": 2.24}, "lowest_empty_orbital": {"eV": 6.35, "percent_on_the_guest": 25}}, "-1": {"nearest_atoms_Å": {"N": [2.07, 2.09, 2.25, 2.65]}, "guest_off_its_site_Å": 0.24, "largest_move_of_a_host_atom_Å": 0.77, "the_cell's_moment_μB": 1, "moment_on_the_guest_μB": 0.31, "highest_filled_orbital": {"eV": 4.03, "percent_on_the_guest": 30}, "lowest_empty_orbital": {"eV": 6.18}}, "-2": {"nearest_atoms_Å": {"N": [2.11, 2.11, 2.56, 2.65]}, "guest_off_its_site_Å": 0.43, "largest_move_of_a_host_atom_Å": 0.79, "the_cell's_moment_μB": 0, "highest_filled_orbital": {"eV": 3.7, "percent_on_the_guest": 32}, "lowest_empty_orbital": {"eV": 6.22, "percent_on_the_guest": 22}}}}}, "structure": {"host": {"relaxed_in": "r²SCAN", "relaxed_by": "our DFT code", "cell": {"a": 10.037, "b": 6.322, "c": 7.426, "beta": 132.42}, "sites": [["Sc", "2a", 0, 0, 0], ["Al", "2a", 0.0914, 0, 0.6677], ["Al", "2a", 0.5068, 0, 0.0055], ["Al", "2a", 0.5827, 0, 0.6645], ["Al", "4b", 0.2545, 0.253, 0.5017], ["Al", "4b", 0.3413, 0.2476, 0.1728], ["N", "2a", 0.2063, 0, 1.0004], ["N", "2a", 0.2828, 0, 0.6684], ["N", "2a", 0.7005, 0, 0.0034], ["N", "2a", 0.7621, 0, 0.6476], ["N", "4b", 0.0329, 0.2643, 0.1804], ["N", "4b", 0.4455, 0.2523, 0.5034]], "starting_structure": "an ordered model of a disordered alloy, made by putting other elements into a structure from the Materials Project or the Crystallography Open Database and relaxing it with the learned potential PET-OMat"}, "defect_in_r²SCAN": {"supercell_vectors_Å": [[-5.012, 6.322, 5.48], [5.012, 6.322, -5.48], [-5.026, 6.322, -5.484]], "the_16_nearest_atoms_from_the_guest_by_charge_Å": {"+2": [["N", -0.59, 1.61, 0.95], ["N", -0.59, -1.61, 0.95], ["N", -0.63, 0.0, -1.86], ["N", 1.99, 0.0, 0.01], ["N", -3.06, 0.0, 0.02], ["Al", -2.55, 1.59, 0.95], ["Al", -2.55, -1.59, 0.95], ["Al", 2.55, 1.6, 0.97], ["Al", 2.55, -1.61, 0.97], ["Al", 0.03, 1.6, -2.74], ["Al", -2.59, 0.0, -1.83], ["Al", 0.02, -1.61, -2.74], ["Al", 2.58, 0.0, -1.87], ["Al", 0.03, 3.19, 0.0], ["Al", 0.03, -3.2, 0.0], ["Al", 0.03, 1.58, 2.79]], "+1": [["N", -0.63, -1.66, 1.0], ["N", -0.71, 1.58, 1.1], ["N", -0.78, -0.12, -1.92], ["N", 2.12, -0.12, 0.1], ["Al", -0.05, 1.48, -2.67], ["Al", -0.04, 3.08, 0.09], ["Al", 2.54, -0.09, -1.78], ["Al", 2.52, 1.5, 1.05], ["N", -3.13, -0.08, 0.08], ["Al", -0.05, -1.69, -2.69], ["Al", -2.61, 1.51, 1.03], ["Al", -2.67, -0.09, -1.78], ["Al", -2.57, -1.66, 1.01], ["Al", 2.53, -1.7, 1.05], ["Al", -0.04, 1.51, 2.86], ["Al", -0.03, -3.24, 0.08]], "0": [["N", -0.77, 1.62, 0.99], ["N", -0.77, -1.62, 0.99], ["N", -0.84, 0.0, -1.88], ["N", 2.68, 0.0, 0.02], ["Al", -0.08, -1.56, -2.7], ["Al", -0.08, 1.56, -2.7], ["Al", -0.07, 3.13, 0.05], ["Al", -0.07, -3.13, 0.05], ["Al", 2.6, 0.0, -1.84], ["Al", -0.07, 1.58, 2.76], ["Al", -0.07, -1.59, 2.76], ["Al", 2.59, 1.58, 0.98], ["Al", 2.59, -1.59, 0.98], ["Al", -2.69, -1.56, 0.96], ["Al", -2.69, 1.56, 0.96], ["N", -3.27, 0.0, 0.04]], "-1": [["N", -0.98, 0.13, -1.83], ["N", -0.93, -1.5, 1.15], ["N", -0.93, 1.73, 1.12], ["N", 2.6, 0.09, 0.09], ["Al", -0.18, -1.45, -2.56], ["Al", -0.16, -2.95, 0.13], ["Al", 2.48, 0.09, -1.77], ["Al", 2.46, -1.5, 1.06], ["Al", -0.2, 1.67, -2.6], ["Al", 2.43, 1.66, 1.06], ["Al", -0.19, 3.18, 0.15], ["Al", -0.2, -1.47, 2.87], ["Al", -0.2, 1.68, 2.83], ["Al", -2.86, 0.11, -1.69], ["Al", -2.81, -1.45, 1.06], ["Al", -2.79, 1.66, 1.05]], "-2, not settled": [["N", -1.08, -0.31, -1.8], ["N", -1.09, 1.37, 1.21], ["N", 2.5, -0.23, 0.06], ["N", -1.13, -2.05, 1.21], ["Al", -0.26, 2.73, 0.12], ["Al", -0.28, 1.28, -2.49], ["Al", 2.34, 1.35, 1.05], ["Al", 2.38, -0.23, -1.78], ["Al", 2.26, -1.79, 1.06], ["Al", -0.31, -1.83, -2.56], ["Al", -0.33, 1.3, 2.89], ["Al", -0.33, -3.35, 0.19], ["Al", -2.94, 1.27, 1.09], ["N", 1.65, 1.32, -2.65], ["Al", -0.33, -1.86, 2.83], ["Al", -2.96, -0.28, -1.66]]}}}, "notes": {"on all the methods": ["Charges from +2 to −4 were calculated, in a supercell of 64 atoms whose images lie 9.8 Å apart. There, at one mean-value k-point, away from Γ, VASP relaxed 91 defect structures with PBEsol, and then, with r²SCAN, the best at each charge that the defect held. A relaxation stops, often at its first step in the second functional, once it is predicted to gain under 4 meV more in the first or 8 meV in the second (16 after its first step), and that gain is counted. One that runs out of steps may have up to 50 meV left. The size correction (after Kumagai and Oba) uses a static permittivity of 8.4 to 10.1 by axis. Of the structures in PBEsol, 48 began from random distortions, at charges of +2, +1, 0, −1, −2 and −3. Where PBEsol left other forms near the best there, the lowest few were relaxed in r²SCAN too. Last, nine in PBEsol began from the best structure of a nearby charge. That stage found no clearly lower state that is counted.", "Only the nearest neighbours are listed, so longer bonds may be left out.", "Every value leaves out spin–orbit coupling, which in r²SCAN hardly changes the host's gap.", "The host was relaxed with its symmetry kept. On a coarser k-mesh that both codes took, VASP's gap with the supercell's PAW files differs from our DFT code's in HSE06 by −0.011 eV (−0.2%), and in DD-RSH-CAM by −0.051 eV (−0.8%). The conduction-band bottom is set by our DFT code's gap, so depths below it from VASP's cells would change by as much against VASP's own.", "DD-RSH-CAM's share of exact exchange comes from the electronic permittivity in r²SCAN, and wasn't made self-consistent. Fitted to the screening in the random-phase approximation on r²SCAN's bands, its inverse range is 1.42 Å⁻¹.", "The search can still miss a lower structure. In 91 settled defects of a random sample, twelve further random starting structures at each charge that they held lowered the least energy at some Fermi level by over 0.1 eV in 11, in r²SCAN's first supercell. The median of those falls was 0.4 eV (17% of the gap), and the largest 1.9 eV. Counting unstable charges too, 27 of 424 states fell by over 0.1 eV. This record's values include no such further random structures.", "To scale any error here, 0.1 eV is 1.9% of this crystal's gap in HSE06. The tests and other runs of ours that the methods' notes cite mostly used earlier builds of the programs."], "on r²SCAN": ["Aligned by the mean electrostatic potential, HSE06's valence-band top lies 0.62 eV below r²SCAN's, and its conduction-band bottom 0.05 eV above r²SCAN's, whose gap is 4.67 eV with the supercell's settings. Unless it is said below, a deep level stays put while those edges move, so its depth changes by that edge's shift.", "With r²SCAN, VASP also relaxed the states that are stable or nearly so in a larger supercell, of 128 atoms whose images lie 11.9 Å apart, and corrected them likewise. That changed their energies by −0.05 eV at +2, −0.05 eV at +1, +0.09 eV at 0, +0.09 eV at −1, +0.16 eV at −2 and +0.31 eV at −3. The results include those changes, while the structures and the relaxation that follows a capture are the first cell's. Any other charge takes the change of the nearest one that was repeated. Counting from the valence-band top, the first cell alone gave (+2/+1) at 3.42 eV; (+1/0) at 3.43 eV; (0/−1) at 4.87 eV; (−1/−2) at 5.09 eV. A still larger cell might move (+1/0) by up to as much again, either way.", "At a charge of +2, it has 4 N at 1.96 to 1.99 Å, where Sc had 4 N at 2.02 to 2.07 Å. At a charge of +1, with one unpaired electron and 85% of the atoms' spin on three N and one Sb, it has 4 N at 2.04 to 2.13 Å, where Sc had 4 N at 2.02 to 2.07 Å. At a charge of 0, it has 3 N at 2.05 Å, where Sc had 4 N at 2.02 to 2.07 Å (of which 1 N is now 2.68 Å away), and one N atom has moved 0.7 Å away from the defect's site. At a charge of −1, with one unpaired electron and 58% of the atoms' spin on one Sb and one N, it has 3 N at 2.08 to 2.26 Å, where Sc had 4 N at 2.02 to 2.07 Å (of which 1 N is now 2.60 Å away), and lies 0.3 Å off the site, and one N atom has moved 0.7 Å away from the defect's site. At a charge of −2, it has 3 N at 2.12 to 2.51 Å, where Sc had 4 N at 2.02 to 2.07 Å (of which 1 N is now 2.64 Å away), and lies 0.4 Å off the site, and one N atom has moved 0.8 Å away from the defect's site.", "These energies put the crystal 84 meV per atom above its competing phases of other formulas, so it is taken as level with them, which narrows the chemical potentials' range or fixes them.", "At a charge of +1 the defect can capture a hole from the valence-band top, which frees 3.42 eV. The atoms then move, by 1.8 amu^½ Å in mass-weighted distance, and give 1.03 eV to phonons, so the emission peaks at 2.40 eV. Of that relaxation, 0.22 eV is the correction for the cell's size, mostly for the ions' polarisation beyond it. The motion and its forces are only those within the cell. By the forces that set off that motion, the phonons' mean energy is 74 meV, and so the Huang–Rhys factor is 14. That makes the band 0.65 eV wide at half its height in the cold, and 0.69 eV at 300 K. The two states' parabolas cross 1.4 eV up, which is the classical barrier to capture without light. Any error in HSE06's gap passes into these energies. Stiff modes rule the phonons' mean energy, so the Huang–Rhys factor is a lower bound. The hole is taken from its band's edge, though by this method it first traps itself in this crystal, by 0.40 eV, which would lower the zero-phonon line by as much. In our tests of an earlier version of this method in GaN, emission peaks were 0.15 to 0.9 eV too low, or 4 to 26% of its gap.", "The spin isn't settled, since in the first supercell, with two unpaired electrons the charge of −2 lies only about 0.12 eV higher than with none. That near the conduction-band bottom, and at so high a charge, (−1/−2) may not lie in the gap at all, given the error of the correction for the cell's size.", "N₂ is taken as no richer than at 1000 K and 1 bar, and all else is at 0 K. With the Fermi level less than 1.54 eV above the valence-band top its energy is below zero, so it would form until it had pushed the Fermi level back. No growth is in equilibrium with so unstable a crystal. ", "The size correction reaches 2.2 eV in the first supercell, so the energy at a charge of −4 is less sure. The charge +1 is stable by only 0.07 eV, which is within this method's error, so it may not be stable at all. HSE06 often makes so wide a gap too narrow, by a few tenths of an eV or, in the widest, by over 2 eV, so levels may lie further from one edge or both than is given, and one just inside the true gap may be missed. The edges' error also passes into the formation energies of charged states, and of those with a shallow or localised carrier.", "The chemical potentials rest on energies at 0 K in r²SCAN, by our DFT code, of the elements, the host and any competing phases, each relaxed within its symmetry and searched for lower magnetic states in small cells. Those phases were picked from lists of known and predicted crystals by earlier calculations and learned potentials' estimates, so one may have been missed. Unmeasured cells that seem to be only the host with a little of the guest weren't counted."], "on HSE06": ["Our DFT code then relaxed the perfect cell and eight of the defect's structures in HSE06, on the same lattice. The perfect cell's atoms moved by up to 0.01 Å, which gained 0.01 eV, and the defect's structures were given the same moves beforehand. The valence-band top and the gap of 5.35 eV are HSE06's by our DFT code for the crystal's own cell, whose atoms were relaxed likewise, but on a k-mesh and with its symmetry kept. That hardly changed the gap.", "At each structure's end our DFT code searched for a lower electronic state, with the net spin free. The atoms were held in that search, so it can miss a state that is lower only once they have moved. For the states that count it found none more than 0.03 eV lower.", "With r²SCAN, VASP also relaxed the states that are stable or nearly so in a larger supercell, of 128 atoms whose images lie 11.9 Å apart, and corrected them likewise. That changed their energies by −0.05 eV at +2, −0.05 eV at +1, +0.09 eV at 0, +0.09 eV at −1, +0.16 eV at −2 and +0.31 eV at −3. HSE06 wasn't run in that cell, and its energies at those charges are given the same changes. A still larger cell might move a level by up to as much again, either way. Any other charge takes the change of the nearest one that was repeated.", "As the Fermi level rises through the gap, the defect's charge goes from +2 to 0, then −1, then −2. (+2/0) lies 3.47 eV above the valence-band top and 1.88 eV below the conduction-band bottom. It takes more than one electron at once, but there the charge +1 lies 0.04 eV higher, so near that a negative U isn't shown. (0/−1) lies 4.85 eV above the valence-band top and 0.50 eV below the conduction-band bottom. (−1/−2) lies 5.02 eV above the valence-band top and 0.33 eV below the conduction-band bottom.", "Counting from the valence-band top, the study from r²SCAN's energies, in the same gap, has (+2/+1) at 3.42 eV; (+1/0) at 3.56 eV; (0/−1) at 4.87 eV; (−1/−2) at 5.16 eV.", "At a charge of +2, it has 4 N at 1.96 to 1.99 Å, where Sc had 4 N at 2.02 to 2.06 Å. At a charge of 0, it has 3 N at 2.05 Å, where Sc had 4 N at 2.02 to 2.06 Å (of which 1 N is now 2.71 Å away), and one N atom has moved 0.7 Å away from the defect's site. At a charge of −1, with one unpaired electron and 45% of the atoms' spin on one Sb and one N, it has 3 N at 2.08 to 2.25 Å, where Sc had 4 N at 2.02 to 2.06 Å (of which 1 N is now 2.63 Å away), and lies 0.3 Å off the site, and one N atom has moved 0.8 Å away from the defect's site. At a charge of −2, it has 3 N at 2.12 to 2.54 Å, where Sc had 4 N at 2.02 to 2.06 Å (of which 1 N is now 2.65 Å away), and lies 0.4 Å off the site, and one N atom has moved 0.8 Å away from the defect's site.", "The defect's own relaxation in HSE06 gained 0.00 eV at +2, 0.02 eV at +1, 0.02 eV at 0, 0.02 eV at −1, 0.02 eV at −2, 0.02 eV at −3 and 0.02 eV at −4.", "The following capture's numbers are only for information, and aren't settled, since one of its two states isn't counted as stable. At a charge of 0 the defect can capture a hole from the valence-band top, which frees 3.43 eV. Of that relaxation, 0.27 eV is the correction for the cell's size, mostly for the ions' polarisation beyond it. The motion and its forces are only those within the cell. By the forces that set off that motion, the phonons' mean energy is 55 meV, and so the Huang–Rhys factor is 26. That makes the band 0.66 eV wide at half its height in the cold, and 0.74 eV at 300 K. The two states' parabolas cross 0.70 eV up, which is the classical barrier to capture without light. Any error in HSE06's gap passes into these energies. This capture is at the level (+1/0), 3.43 eV above the valence-band top and 1.92 eV below the conduction-band bottom. That isn't among the levels above, since the state at a charge of +1 misses being stable by 0.04 eV where it comes nearest. In that state, with one unpaired electron and 75% of the atoms' spin on one Sb and three N, it has 4 N at 2.04 to 2.12 Å, where Sc had 4 N at 2.02 to 2.06 Å.", "The charge −1 is stable by only 0.08 eV, which is within this method's error, so it may not be stable at all. HSE06 often makes so wide a gap too narrow, by a few tenths of an eV or, in the widest, by over 2 eV, so levels may lie further from one edge or both than is given, and one just inside the true gap may be missed."], "on DD-RSH-CAM": ["Our DFT code then relaxed the perfect cell and eight of the defect's structures in DD-RSH-CAM, on the same lattice. The perfect cell's atoms moved by up to 0.01 Å, which gained 0.01 eV, and the defect's structures were given the same moves beforehand. The valence-band top and the gap of 6.00 eV are DD-RSH-CAM's by our DFT code for the crystal's own cell, whose atoms were relaxed likewise, but on a k-mesh and with its symmetry kept. That hardly changed the gap. DD-RSH-CAM's share of exact exchange falls from 100% at short range to 22% at long range, which is the inverse of the crystal's electronic permittivity, and is half way between at 0.3 Å.", "At each structure's end our DFT code searched for a lower electronic state, with the net spin free. The atoms were held in that search, so it can miss a state that is lower only once they have moved. For the states that count it found none more than 0.03 eV lower.", "With r²SCAN, VASP also relaxed the states that are stable or nearly so in a larger supercell, of 128 atoms whose images lie 11.9 Å apart, and corrected them likewise. That changed their energies by −0.05 eV at +2, −0.05 eV at +1, +0.09 eV at 0, +0.09 eV at −1, +0.16 eV at −2 and +0.31 eV at −3. DD-RSH-CAM wasn't run in that cell, and its energies at those charges are given the same changes. A still larger cell might move a level by up to as much again, either way. Any other charge takes the change of the nearest one that was repeated.", "As the Fermi level rises through the gap, the defect's charge goes from +2 to 0, then −1, then −2. (+2/0) lies 4.07 eV above the valence-band top and 1.94 eV below the conduction-band bottom. It takes more than one electron at once, but there the charge +1 lies 0.03 eV higher, so near that a negative U isn't shown. (0/−1) lies 5.40 eV above the valence-band top and 0.60 eV below the conduction-band bottom. (−1/−2) lies 5.58 eV above the valence-band top and 0.42 eV below the conduction-band bottom.", "Counting from the valence-band top, the study from r²SCAN's energies, in HSE06's gap of 5.3 eV, has (+2/+1) at 3.42 eV; (+1/0) at 3.56 eV; (0/−1) at 4.87 eV; (−1/−2) at 5.16 eV. That puts (+2/+1) 1.92 eV, (+1/0) 1.78 eV, (0/−1) 0.48 eV and (−1/−2) 0.18 eV below HSE06's conduction-band bottom.", "At a charge of +2, it has 4 N at 1.96 to 1.98 Å, where Sc had 4 N at 2.02 to 2.06 Å. At a charge of 0, it has 3 N at 2.04 Å, where Sc had 4 N at 2.02 to 2.06 Å (of which 1 N is now 2.74 Å away), and one N atom has moved 0.7 Å away from the defect's site. At a charge of −1, with one unpaired electron and 46% of the atoms' spin on one Sb and one N, it has 3 N at 2.07 to 2.25 Å, where Sc had 4 N at 2.02 to 2.06 Å (of which 1 N is now 2.65 Å away), and one N atom has moved 0.8 Å away from the defect's site. At a charge of −2, it has 3 N at 2.11 to 2.56 Å, where Sc had 4 N at 2.02 to 2.06 Å (of which 1 N is now 2.65 Å away), and lies 0.4 Å off the site, and one N atom has moved 0.8 Å away from the defect's site.", "The defect's own relaxation in DD-RSH-CAM gained 0.00 eV at +2, 0.03 eV at +1, 0.02 eV at 0, 0.02 eV at −1, 0.02 eV at −2, 0.03 eV at −3 and 0.03 eV at −4.", "The following capture's numbers are only for information, and aren't settled, since one of its two states isn't counted as stable. At a charge of 0 the defect can capture a hole from the valence-band top, which frees 4.04 eV. The atoms then move, by 3.9 amu^½ Å in mass-weighted distance, and give 1.50 eV to phonons, so the emission peaks at 2.53 eV. Of that relaxation, 0.27 eV is the correction for the cell's size, mostly for the ions' polarisation beyond it. The motion and its forces are only those within the cell. By the forces that set off that motion, the phonons' mean energy is 55 meV, and so the Huang–Rhys factor is 27. That makes the band 0.68 eV wide at half its height in the cold, and 0.76 eV at 300 K. The two states' parabolas cross 1.1 eV up, which is the classical barrier to capture without light. Any error in DD-RSH-CAM's gap passes into these energies. This capture is at the level (+1/0), 4.04 eV above the valence-band top and 1.97 eV below the conduction-band bottom. That isn't among the levels above, since the state at a charge of +1 misses being stable by 0.03 eV where it comes nearest. In that state, with one unpaired electron and 74% of the atoms' spin on one Sb and three N, it has 4 N at 2.02 to 2.09 Å, where Sc had 4 N at 2.02 to 2.06 Å.", "The charge −1 is stable by only 0.09 eV, which is within this method's error, so it may not be stable at all."]}, "run_times": ["HSE06 single point, with a search for lower states, in our DFT code, 2 runs (64 atoms): 113 to 247 s each on 8 vCPUs (AMD EPYC, Intel Xeon).", "HSE06 relaxation, with a search for lower states, in our DFT code, 10 runs (64 atoms): 65 to 985 s each on 8 vCPUs (AMD EPYC, Intel Xeon).", "HSE06 band edges of the host in our DFT code (16 atoms): 15 s on 16 vCPUs (AMD EPYC).", "HSE06 relaxation of the host's own cell in our DFT code (16 atoms): 73 s on 8 vCPUs (Intel Xeon).", "HSE06 band edges of the host in our DFT code (16 atoms): 43 s on 8 vCPUs (AMD EPYC).", "DD-RSH-CAM single point, with a search for lower states, in our DFT code, 2 runs (64 atoms): 198 to 237 s each on 8 vCPUs (AMD EPYC, Intel Xeon).", "DD-RSH-CAM relaxation, with a search for lower states, in our DFT code, 10 runs (64 atoms): 95 to 1,341 s each on 8 vCPUs (AMD EPYC, Intel Xeon).", "DD-RSH-CAM band edges of the host in our DFT code (16 atoms): 23 s on 16 vCPUs (AMD EPYC).", "DD-RSH-CAM relaxation of the host's own cell in our DFT code (16 atoms): 127 s on 8 vCPUs (Intel Xeon).", "DD-RSH-CAM band edges of the host in our DFT code (16 atoms): 192 s on 8 vCPUs (Intel Xeon).", "HSE06 single point of a reference in our DFT code, 2 runs (2 atoms): 32 to 39 s each on 8 vCPUs (AMD EPYC).", "r²SCAN single point, with a search for lower states, in our DFT code, 6 runs (64 atoms): 20 to 87 s each on 8 vCPUs (AMD EPYC, Intel Xeon).", "r²SCAN single point of a reference in our DFT code, 2 runs (2 atoms): 6 to 8 s each on 8 vCPUs (AMD EPYC).", "G₀W₀ of the host in our DFT code (16 atoms): 19 s on 16 vCPUs (AMD EPYC).", "G₀W₀ of a doped supercell in our DFT code, 3 runs (64 atoms): 99 to 268 s each on 16 vCPUs (AMD EPYC, Intel Xeon)."]}